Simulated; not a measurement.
{"formula": "CaAg2SnSe4", "space_group": "I222", "property": "Raman spectrum", "method": {"name": "harmonic modes at Γ, from force constants by displacements in r²SCAN+rVV10, and Born charges and Raman tensors by perturbation theory in r²SCAN, with Placzek's formula for a powder's areas at 532 nm and 300 K, off resonance", "program": "The DFT code, with our own scripts for the modes, their symmetries and their areas", "known_error": "In our tests on 40 insulators, half of 110 measured Raman lines were met within 1.4%, and nine in ten within 7%."}, "notes": ["Strongest means of largest area. Widths aren't calculated, and a narrow line may stand taller.", "Only a few kinds of bond are examined in naming a mode's motion, so it may also stretch others.", "Stability away from Γ wasn't calculated.", "The values leave out spin–orbit coupling.", "The remaining notes are on the crystal's structure and ground state.", "r²SCAN+rVV10 puts Cu's and Ag's filled d levels too high, so such a compound's gap is typically 0.6 to 1.1 eV too narrow, and can close."], "caution": "Some of these results are doubtful; see the notes after them.", "values": {"lines_allowed_by_symmetry": 21, "strongest_line_cm-1": null, "strongest_line_percent_of_area": null, "strongest_line_efficiency_1e-9_per_cm_per_sr": null, "total_efficiency_1e-9_per_cm_per_sr": null, "lines": [{"frequency_cm-1": 35, "symmetry": "B1", "area_percent_of_strongest": null, "kinetic_energy_and_motion": "Ag 42%, Se 33%, Ca 21%"}, {"frequency_cm-1": 35, "symmetry": "B3", "area_percent_of_strongest": null, "kinetic_energy_and_motion": "Ag 82%; stretches Ag–Se"}, {"frequency_cm-1": 38, "symmetry": "B2", "area_percent_of_strongest": null, "kinetic_energy_and_motion": "Ag 68%, Se 21%"}, {"frequency_cm-1": 52, "symmetry": "B1", "area_percent_of_strongest": null, "kinetic_energy_and_motion": "Ca 29%, Se 29%, Sn 25%"}, {"frequency_cm-1": 56, "symmetry": "B3", "area_percent_of_strongest": null, "kinetic_energy_and_motion": "Se 45%, Ca 41%"}, {"frequency_cm-1": 73, "symmetry": "B1", "area_percent_of_strongest": null, "kinetic_energy_and_motion": "Ag 62%, Se 30%; stretches Ag–Se"}, {"frequency_cm-1": 73, "symmetry": "A", "area_percent_of_strongest": null, "kinetic_energy_and_motion": "Ag 99%"}, {"frequency_cm-1": 95, "symmetry": "B3", "area_percent_of_strongest": null, "kinetic_energy_and_motion": "Se 40%, Sn 29%, Ag 29%"}, {"frequency_cm-1": 103, "symmetry": "A", "area_percent_of_strongest": null, "kinetic_energy_and_motion": "Se 100%"}, {"frequency_cm-1": 112, "symmetry": "B2", "area_percent_of_strongest": null, "kinetic_energy_and_motion": "Se 64%, Sn 31%"}, {"frequency_cm-1": 120, "symmetry": "B1", "area_percent_of_strongest": null, "kinetic_energy_and_motion": "Se 54%, Ca 44%"}, {"frequency_cm-1": 120, "symmetry": "B3", "area_percent_of_strongest": null, "kinetic_energy_and_motion": "Ca 49%, Se 48%"}, {"frequency_cm-1": 133, "symmetry": "A", "area_percent_of_strongest": null, "kinetic_energy_and_motion": "Se 100%; stretches Ag–Se"}, {"frequency_cm-1": 152, "symmetry": "B2", "area_percent_of_strongest": null, "kinetic_energy_and_motion": "Se 99%; stretches Ag–Se"}, {"frequency_cm-1": 178, "symmetry": "B2", "area_percent_of_strongest": null, "kinetic_energy_and_motion": "Ca 83%, Se 16%"}, {"frequency_cm-1": 191, "symmetry": "A", "area_percent_of_strongest": null, "kinetic_energy_and_motion": "Se 100%; stretches Sn–Se"}, {"frequency_cm-1": 196, "symmetry": "B3", "area_percent_of_strongest": null, "kinetic_energy_and_motion": "Ag 49%, Se 49%; stretches Ag–Se"}, {"frequency_cm-1": 198, "symmetry": "B1", "area_percent_of_strongest": null, "kinetic_energy_and_motion": "Ag 47%, Se 46%; stretches Ag–Se"}, {"frequency_cm-1": 235, "symmetry": "B1", "area_percent_of_strongest": null, "kinetic_energy_and_motion": "Se 61%, Sn 37%; stretches Sn–Se"}, {"frequency_cm-1": 236, "symmetry": "B3", "area_percent_of_strongest": null, "kinetic_energy_and_motion": "Se 61%, Sn 38%; stretches Sn–Se"}, {"frequency_cm-1": 244, "symmetry": "B2", "area_percent_of_strongest": null, "kinetic_energy_and_motion": "Se 54%, Sn 43%; stretches Sn–Se"}], "optical_modes_by_where_symmetry_allows_them": {"Raman": "4A", "Raman and infrared": "6B1 + 5B2 + 6B3"}, "mean_electronic_permittivity": 7.57}, "structure": {"cell": {"a": 7.154, "b": 7.429, "c": 7.817}, "sites": [["Ag", "4g", 0, 0.3013, 0], ["Ca", "2b", 0.5, 0, 0], ["Sn", "2c", 0, 0, 0.5], ["Se", "8k", 0.2029, 0.2037, 0.683]], "relaxed_in": "r²SCAN+rVV10", "starting_structure": "a calculated one from the Open Quantum Materials Database"}, "ground_state": {"method": "r²SCAN+rVV10", "program": "dft", "energy_above_hull_meV_per_atom": 69, "magnetic_order": "none"}, "notes_on_the_results": {"notes": ["In r²SCAN+rVV10 the least direct gap is only 0.68 eV, under our limit of 0.7 eV, below which a response of third order depends strongly on the gap, and may not be converged. So the lines' areas are unsettled, and nothing that rests on them counts as a value.", "Its lines under 50 cm⁻¹ aren't counted among the strongest, in the shares or in the efficiencies. They lie close to the laser's own line, and their areas go nearly as the inverse square of an unsure frequency. As calculated, and in percent of the strongest line above 50 cm⁻¹, those areas are under 1 at 35, 12 at 35 and 2 at 38 cm⁻¹.", "By the unsettled areas, the line of largest area above 50 cm⁻¹, at 191 cm⁻¹ and of symmetry A, has an efficiency of 14623 × 10⁻⁹ per cm and steradian, and 57% of the area of all the transverse lines above 50 cm⁻¹. Together, they have 25488 × 10⁻⁹ per cm and steradian.", "In the vibration at 191 cm⁻¹, with the largest move of an atom taken as 0.1 Å, the first-order changes of length include +0.10 Å for Sn–Se (2.54 Å long), −0.03 to −0.02 Å for Ag–Se (2.56 to 2.96 Å long, and changing most at 2.96) and −0.05 to +0.02 Å for Ca–Se (3.00 to 3.60 Å long, and changing most at 3.60).", "With a least direct gap of only 0.68 eV in r²SCAN+rVV10, the Raman strengths are rough, and in our test a gap of 1.2 eV gave ZnO the wrong strongest line. They grow fast as a gap narrows, so any error in the gap shows in them, and a laser of 2.33 eV that is near the real gap, or above it, gives other strengths, by resonance.", "Polar modes are given at their transverse frequencies, with only the Raman area that is scattered within about 15 cm⁻¹ of those. Their longitudinal and oblique waves scatter at other frequencies, up to 253 cm⁻¹, and are left out of the lines, the total and the shares."]}, "run_times": {"this_property": ["r²SCAN+rVV10 finite-difference Γ-point phonons with their ground state (8 atoms, 192 k-points): 1.7 min on 16 vCPUs (Intel Xeon).", "r²SCAN DFPT permittivity and Born charges with their ground state (8 atoms, 192 k-points, further k-points of its own for the field's response): 33 s on 16 vCPUs (Intel Xeon).", "r²SCAN DFPT Raman tensors and χ⁽²⁾ with their ground state (8 atoms, 4×4×4 k-mesh, 8×8×8 k-mesh for the density and further k-points of its own for the field's response): 6.2 min on 16 vCPUs (AMD EPYC).", "Together these used 2.3 vCPU-hours."]}}